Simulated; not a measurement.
{"formula": "KNaGdTaO5", "space_group": "P4/nmm", "property": "magnetocrystalline anisotropy and orbital moments", "method": {"name": "r²SCAN with spin–orbit coupling, in the projected form, by second variation, and then self-consistently", "program": "dft", "known_error": "On insulators of Gd and Eu in our tests, the results that passed our checks missed the measured anisotropy by up to 0.4 meV for each such atom. r²SCAN has no unique form for spins that can tilt. On 60 random magnets with small cells, in the DFT code but with older PAW data and coarser k-meshes, the spin–orbit part in its multicollinear form, which we trust less, differed from the projected form's by a median of 21%, and had the other sign for 6."}, "notes": ["These values belong to the calculated collinear order, which may well not be the real one, and another order would have others.", "A half-filled f shell has next to no orbital moment, so its own anisotropy is small. In our tests on gadolinium and on compounds of it and of europium, the results that passed our checks missed the measured anisotropy by up to 0.4 meV for each such atom in insulators, in r²SCAN, and by up to 1.8 in metals, in PBEsol.", "The anisotropy is for 0 K, and includes the dipolar energy. We haven't tested the orbital moments against measurements.", "The remaining notes are on the crystal's structure and ground state.", "In a wide-gap oxide of Ti, V, Nb, Ta, Mo or W, the gap in r²SCAN is typically 0 to 15% below the measured edge of absorption, by our tests.", "r²SCAN can choose the wrong magnetic order, or give one to a crystal that really has none."], "caution": "Some of these results are doubtful; see the notes after them.", "values": {"anisotropy_constant_MJ_per_m3": -0.22, "anisotropy_energy_meV_per_magnetic_atom": -0.18, "easy_plane_at_right_angles_to": "c", "direction_is_clear_of_the_known_error": false, "spin_magnetisation_T": 0.62, "orbital_moments_μB": {"spins along c": {"Gd": 0.016}, "spins along a": {"Gd": 0.017}}}, "structure": {"origin_choice": 2, "cell": {"a": 5.666, "c": 8.215}, "sites": [["K", "2a", 0.75, 0.25, 0], ["Na", "2c", 0.25, 0.25, 0.2413], ["Gd", "2b", 0.75, 0.25, 0.5], ["Ta", "2c", 0.25, 0.25, 0.7394], ["O", "2c", 0.25, 0.25, 0.9641], ["O", "8j", 0.018, 0.018, 0.6677]], "relaxed_in": "r²SCAN", "starting_structure": "a calculated one from the Materials Project"}, "ground_state": {"method": "r²SCAN", "program": "dft", "energy_above_hull_meV_per_atom": 0, "magnetic_order": "ferromagnetic", "kind_of_order_is_decided_in_this_method": false}, "notes_on_the_results": {"notes": ["Spin–orbit coupling is added to the collinear state by second variation, and then self-consistently. In r²SCAN the spin moments within atomic spheres are Gd 6.90 μB. Without spin–orbit coupling, and on a rough k-mesh, the gap is about 3.7 eV. With the coupling, the narrowest in the self-consistent runs is 3.71 eV.", "The spins come out lying in the plane at right angles to c. Along c they cost 0.181 meV per magnetic atom more, so K = −0.220 MJ/m³. K is less than semilocal functionals can miss by for half-filled f shells, so which direction is easier isn't settled.", "In meV per magnetic atom, the energy along a less that along c is made of −0.030 from spin–orbit coupling in second variation, +0.001 from making it self-consistent and −0.153 from the dipolar fields between the atoms (without a sample's shape). Half the change in each element's spin–orbit energy is K +0.000, Na +0.000, Gd +0.017, Ta −0.046, O +0.001. That splits what two elements cause together equally between them, and would add up to the first part if second order were exact.", "Orbital moments are means over a site's atoms, projected on orthogonalised (Löwdin) atomic orbitals, in second variation, and positive where parallel to the atom's spin.", "The anisotropy field 2|K|/M would be 0.89 T, but no field, magnetic hardness or energy product is given as a value, since K's sign isn't settled.", "The dipolar part is summed over the spin density of the run without spin–orbit coupling. It leaves out each atom's field on itself, taking an atom to be all the points that lie nearest to it. With touching spheres as the atoms, it would be −0.152 meV per magnetic atom, in place of −0.153.", "In its projected form, r²SCAN sees the spin density only along the direction that is being tested, so a tilt of the spins away from that direction has no exchange field.", "The finest k-mesh has 256 points, with a smearing of 0.05 eV. The directions are compared by their free energies at that smearing. The PAW data and the cutoff, of 594 eV, are the defaults of the DFT code.", "The remaining notes are on the crystal's structure and ground state.", "The magnetic order is undecided, since the lowest states are too close to rank with confidence.", "The gap depends on the order: in r²SCAN and on the same k-points, another state, with opposed spins and no net moment, has a gap that is 0.31 eV wider."]}, "run_times": {"this_property": ["r²SCAN single point (18 atoms, 32 k-points, spin-polarised): 17 s on 16 vCPUs (Intel Xeon).", "NumPy and SciPy, dipolar sum over the spin density: 13 s on 16 vCPUs (Intel Xeon).", "r²SCAN single point with force-theorem magnetic anisotropy, continued from the converged state, 2 runs (18 atoms, 32 k-points, spin-polarised): 45 s and 1.8 min (256-point k-mesh for the non-self-consistent bands) on 16 vCPUs (Intel Xeon).", "r²SCAN+SOC single point, 2 runs (18 atoms, 256 k-points, non-collinear): 2.0 to 3.2 min each on 16 vCPUs (Intel Xeon).", "Together these used 2.2 vCPU-hours."]}}